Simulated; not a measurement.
{"formula": "Tl2TeBr6", "space_group": "P4/mnc", "property": "an insulator's band gap by Slater's half-occupation idea, a semilocal stand-in for GW", "method": {"name": "the DFT-1/2 method, starting from the crystal as relaxed in r²SCAN+rVV10", "program": "VASP 6.6.1; Quantum ESPRESSO 7.5 for the free atoms' tabulated potentials", "run_in": "PBEsol-1/2", "in_general": "Ferreira, Marques and Teles's method (2008) adds to PBEsol the change in an atom's potential on losing half an electron, cut off to give the widest gap. It is self-consistent, without spin–orbit coupling. Against Tran and Blaha's measured gaps (2017), ours average 0.3 eV too wide for 32 semiconductors (at worst 1.0), and too narrow for five wide-gap oxides (0.5), seven wide-gap halides (1.0), and copper(I) oxide and halides (0.9). Quantum ESPRESSO's atomic code gives that change in the potential, and VASP the levels. Our own scripts trim the change, add it to the PAW data, choose the shells and radii, and find the band edges.", "caveats": ["Its base functional and its rule for d shells were kept here partly because the alternatives overshot measured gaps further, and this crystal may have been among those compared."]}, "notes": ["In plain PBEsol, the valence top's projection on the atoms' orbitals is 85% Br p and 14% Te s. Half an electron was taken from Br 4p."], "caution": "Some of these results are doubtful; see the notes after them.", "structure": {"cell": {"a": 7.28, "c": 10.987}, "sites": [["Tl", "4d", 0, 0.5, 0.25], ["Te", "2a", 0, 0, 0], ["Br", "4e", 0, 0, 0.2476], ["Br", "8h", 0.2052, 0.3097, 0]], "relaxed_in": "r²SCAN+rVV10", "starting_structure": "a measured one from the Crystallography Open Database"}, "values": {"band_gap_in_PBEsol-1/2_in_eV": 2.82, "excess_of_the_least_direct_gap_over_the_band_gap_in_PBEsol-1/2_in_eV": 0.11}, "notes_on_the_results": {"notes": ["Band gap in PBEsol-1/2, by VASP, on the structure that r²SCAN+rVV10 gave: 2.82 eV, indirect, from a point near k = (0.41, 0.41, 0.05) to R. The least direct gap is 2.92 eV, at R. Here k is in the reciprocal axes of the conventional cell.", "The radius was scanned on a coarser k-mesh, where plain PBEsol gives a gap of 1.96 eV. With Br 4p's potential cut off at 1.58, 1.85 and 2.16 Å, the gap is 2.75, 2.85 and 2.61 eV, so 1.79 Å was taken, at the peak of a curve through those.", "With the correction, Te 5s holds 14% of the top on that mesh, short of the quarter from which a shell is corrected. Correcting it too would give 2.97 eV there, in place of 2.85. That threshold is only a convention, and a like crystal may fall on its other side.", "With the correction, the projection is 80% Br p and 13% Te s at the valence top, and 55% Te p and 35% Br p at the conduction bottom.", "Band gap in r²SCAN+rVV10 itself, by our DFT code in the ground state: 2.21 eV, indirect, from M to R."]}, "run_times": {"this_calculation": ["VASP, PBEsol-1/2 ground state and band-edge search, with the coarser runs that choose the correction (18 atoms, 36 k-points): 12 min on 16 vCPUs (Intel Xeon)."]}}